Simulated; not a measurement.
{"formula": "Ti2Se3", "space_group": "Cc", "property": "orbital make-up of the electronic states", "method": {"name": "r²SCAN, with Löwdin's projections of the states", "program": "our DFT code", "known_error": "In our tests on 61 crystals, our DFT code and VASP agreed within 0.05 eV on a centre and 1 point on a share nine times in ten, but another choice of orbitals often changes a share by 10 to 60% of itself, and typically moves a centre by 0.1 eV, or by 0.3 for an early metal's d and 0.7 for a metal's p."}, "notes": ["Our DFT code projects the states on free atoms' orbitals, made orthogonal by Löwdin's method, and our own script averages over energy, so counts and shares are approximate.", "A shell's centre is the mean energy of the middle 80% of its filled states, over all its element's atoms, and its marks are the means around their 10% and 90% points. Its count includes its share of the bonds, so a formally empty shell has one too.", "Energies are from the Fermi level, and states are counted down to −17 eV. A shell may have gaps between its marks, so its centre is a mean and needn't be a level. Weight in a distant band can pull a mark far out, and the centre too.", "Densities of states are of both spins, and are converged to about 5%, except beside narrow peaks and in dips. Those at the Fermi level are averaged over about 0.1 eV, so beside a steep edge they take in its tail.", "The rest of the states lies in shells that aren't named, such as most elements' outer s, or in no orbital, as between the atoms. Most metals' empty p shells aren't projected on, so their neighbours' counts and shares take in part of that weight.", "These states are calculated without spin–orbit coupling, which would split Se 4p.", "The remaining notes are on the crystal's structure and ground state.", "Without a U, r²SCAN can turn an insulating sulfide or selenide with moments into a metal, as r²SCAN did GaV₄S₈ in our tests, though most such metals had no gap in HSE06 either."], "caution": "The crystal's structure or ground state is in some doubt; see the notes after the results.", "values": {"filled_shells": {"Ti 3d": {"electrons_per_atom": 2.8, "centre_eV": -2.74, "lower_mark_eV": -7.0, "upper_mark_eV": -0.2}, "Se 4p": {"electrons_per_atom": 4.6, "centre_eV": -3.9, "lower_mark_eV": -5.7, "upper_mark_eV": -2.2}}, "states_at_the_fermi_level_per_eV_per_atom": 0.41, "mean_states_per_eV_per_atom_in_ranges_from_the_fermi_level": {"−1.5 to 0 eV": 0.29, "−0.3 to 0 eV": 0.6, "0 to 0.3 eV": 0.47, "0 to 1.5 eV": 1.13}, "shares_at_the_fermi_level_percent": {"Ti 3d": 85, "Se 4p": 10, "the rest": 4}, "states_at_the_fermi_level_per_eV_per_atom_of_its_element": {"Ti 3d": 0.87, "Se 4p": 0.071}}, "structure": {"cell": {"a": 10.838, "b": 6.252, "c": 12.517, "beta": 106.76}, "sites": [["Ti", "4a", 0, 0.0851, 0], ["Ti", "4a", 0.0893, 0.0846, 0.266], ["Ti", "4a", 0.1673, 0.4208, 0.4998], ["Ti", "4a", 0.3361, 0.0869, 0.0001], ["Se", "4a", 0.0443, 0.4162, 0.1288], ["Se", "4a", 0.1257, 0.2583, 0.8722], ["Se", "4a", 0.2092, 0.0825, 0.6251], ["Se", "4a", 0.2961, 0.2532, 0.3731], ["Se", "4a", 0.378, 0.4172, 0.1289], ["Se", "4a", 0.4546, 0.2453, 0.8727]], "relaxed_in": "r²SCAN", "starting_structure": "a guess, made by putting other elements into another crystal's structure, and relaxing or resizing it with learned potentials"}, "ground_state": {"method": "r²SCAN", "program": "our DFT code", "energy_above_hull_meV_per_atom": 6, "magnetic_order": "antiferromagnetic", "kind_of_order_is_decided_in_this_method": false}, "notes_on_the_results": {"notes": ["Within 1.5 eV of the Fermi level the density of states, per eV and atom and averaged over about 0.1 eV, is highest (1.70) at +0.90 eV. Within 1.5 eV of the Fermi level it is lowest (0.045) at −1.10 eV.", "The remaining notes are on the crystal's structure and ground state.", "The crystal lies 6 meV per atom above another structure of this formula, one from OQMD in space group P2_1/m.", "The magnetic order is undecided, since the lowest states are too close to rank with confidence. DFT often gives a metal weak moments that the real one lacks, so this one's may not be real."]}, "run_times": {"this_property": ["Our DFT code, r²SCAN single point with density of states (20 atoms, 147 k-points, 1,014-point k-mesh for the density of states, spin-polarised): 16 min on 16 vCPUs (AMD EPYC)."]}}